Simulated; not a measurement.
{"formula": "MgCu7", "space_group": "Fm-3m", "property": "orbital make-up of the electronic states", "method": {"name": "r²SCAN, with Löwdin's projections of the states", "program": "our DFT code", "known_error": "In our tests on 61 crystals, our DFT code and VASP agreed within 0.05 eV on a centre and 1 point on a share nine times in ten, but another choice of orbitals often changes a share by 10 to 60% of itself, and typically moves a centre by 0.1 eV, or by 0.3 for an early metal's d and 0.7 for a metal's p."}, "notes": ["Our DFT code projects the states on free atoms' orbitals, made orthogonal by Löwdin's method, and our own script averages over energy, so counts and shares are approximate.", "A shell's centre is the mean energy of the middle 80% of its filled states, over all its element's atoms, and its marks are the means around their 10% and 90% points. Its count includes its share of the bonds, so a formally empty shell has one too.", "Energies are from the Fermi level, and states are counted down to −12 eV. A shell may have gaps between its marks, so its centre is a mean and needn't be a level. Weight in a distant band can pull a mark far out, and the centre too.", "Densities of states are of both spins, and are converged to about 5%, except beside narrow peaks and in dips. Those at the Fermi level are averaged over about 0.1 eV, so beside a steep edge they take in its tail."], "caution": "Some of these results are doubtful; see the notes after them.", "values": {"filled_shells": {"Cu 3d": {"electrons_per_atom": 9.8, "centre_eV": -3.11, "lower_mark_eV": -4.5, "upper_mark_eV": -1.9}}, "states_at_the_fermi_level_per_eV_per_atom": 0.31, "mean_states_per_eV_per_atom_in_ranges_from_the_fermi_level": {"−1.5 to 0 eV": 0.35, "−0.3 to 0 eV": 0.32, "0 to 0.3 eV": 0.31, "0 to 1.5 eV": 0.26}, "shares_at_the_fermi_level_percent": {"Cu 3d": 28, "the rest": 72}, "states_at_the_fermi_level_per_eV_per_atom_of_its_element": {"Cu 3d": 0.099}}, "structure": {"cell": {"a": 7.293}, "sites": [["Mg", "4a", 0, 0, 0], ["Cu", "4b", 0.5, 0.5, 0.5], ["Cu", "24d", 0, 0.25, 0.25]], "relaxed_in": "r²SCAN", "starting_structure": "a calculated one from the Alexandria database"}, "ground_state": {"method": "r²SCAN", "program": "our DFT code", "energy_above_hull_meV_per_atom": 57, "magnetic_order": "none"}, "notes_on_the_results": {"notes": ["Within 1.5 eV of the Fermi level the density of states, per eV and atom and averaged over about 0.1 eV, is highest (0.45) at the lower end of that range. Within 1.5 eV of the Fermi level it is lowest (0.22) at +0.55 eV.", "The rest of the states lies in shells that aren't named, such as most elements' outer s, or in no orbital, as between the atoms. At the Fermi level it is so large that the named shells are a poor description. Most metals' empty p shells aren't projected on, so their neighbours' counts and shares take in part of that weight."]}, "run_times": {"this_property": ["Our DFT code, r²SCAN single point with density of states (8 atoms, 9×9×9 k-mesh, 16×16×16 k-mesh for the density of states): 22 s on 4 vCPUs (AMD EPYC)."]}}